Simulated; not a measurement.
{"formula": "Ba5Ir2O9", "space_group": "P321", "property": "Mössbauer parameters", "of": {"nucleus": "193Ir"}, "method": {"name": "r²SCAN", "program": "dft", "known_error": "These runs use's own PAW data, which differ from the ground state's."}, "notes": ["Spin–orbit coupling is left out, which can move the gradients at and beside Ir. In our tests it moved some heavy elements' by next to nothing, and Bi's in Bi₂Se₃ by over half."], "caution": "The crystal's structure or ground state is in some doubt; see the notes after the results.", "structure": {"cell": {"a": 10.173, "c": 8.882}, "sites": [["Ba", "1a", 0, 0, 0], ["Ba", "2d", "1/3", "2/3", 0.2463], ["Ba", "3e", 0.6342, 0, 0], ["Ba", "3f", 0.6717, 0, 0.5], ["Ba", "6g", 0.0335, 0.3371, 0.7351], ["Ir", "2c", 0, 0, 0.3598], ["Ir", "2d", "1/3", "2/3", 0.6052], ["Ir", "2d", "1/3", "2/3", 0.8854], ["O", "3f", 0.1596, 0, 0.5], ["O", "6g", 0.0076, 0.8402, 0.2272], ["O", "6g", 0.1604, 0.6503, 0.7455], ["O", "6g", 0.1802, 0.4966, 0.0182], ["O", "6g", 0.1816, 0.5028, 0.4724]], "relaxed_in": "r²SCAN", "starting_structure": "a guess, made by putting other elements into another crystal's structure, and relaxing or resizing it with learned potentials"}, "values": {"sites": {"Ir1": {"isomer_shift_mm_per_s": -0.9, "quadrupole_splitting_mm_per_s": 6.34, "Vzz_1e21_V_per_m2": 41.1, "asymmetry": 0, "Vzz_axis": "along c"}, "Ir2": {"isomer_shift_mm_per_s": -0.81, "quadrupole_splitting_mm_per_s": 5.92, "Vzz_1e21_V_per_m2": 38.4, "asymmetry": 0, "Vzz_axis": "along c"}, "Ir3": {"isomer_shift_mm_per_s": -0.96, "quadrupole_splitting_mm_per_s": 5.4, "Vzz_1e21_V_per_m2": 35.0, "asymmetry": 0, "Vzz_axis": "along c"}}, "mean_isomer_shift_mm_per_s": -0.89}, "ground_state": {"method": "r²SCAN", "program": "dft", "energy_above_hull_meV_per_atom": 0, "magnetic_order": "none"}, "notes_on_the_results": {"notes": ["The parameters are for atoms at rest. Velocities are for the γ ray of 73 keV. The splitting has the sign of eQVzz, for the ground level's tabulated quadrupole moment Q of +751 mb (Stone, IAEA, INDC(NDS)-0833, 2021). A site's number counts its element's sites in the structure's order.", "By Löwdin's projections in the DFT code, Ir1's d orbitals hold 7.09 electrons, and dxy + dx²−y² − (dxz + dyz)/2 − dz² is +0.53, with z along the axis of Vzz; Ir2's d orbitals hold 7.08 electrons, and dxy + dx²−y² − (dxz + dyz)/2 − dz² is +0.54, with z along the axis of Vzz; Ir3's d orbitals hold 7.12 electrons, and dxy + dx²−y² − (dxz + dyz)/2 − dz² is +0.48, with z along the axis of Vzz. These counts move charge from anions to cations, so they compare only between sites with like neighbours, and to about 0.03 electron. A positive imbalance makes Vzz more positive, but uneven p orbitals, which aren't counted, often outweigh it.", "The isomer shift is against Ir metal, from the density at the nucleus by a straight line that is fitted to the measured shifts of 7 sites. So few sites make the known error itself unsure, and five of them are complex ions, which we calculated in salts of our own choice.", "The remaining notes are on the crystal's structure and ground state.", "The ground state's band edges weren't searched for again with spin–orbit coupling, so its gap with that may be too wide.", "In r²SCAN, a gap as narrow as this crystal's is often half the real one, or less."]}, "run_times": {"this_property": ["r²SCAN single point with electric field gradients (48 atoms, 80 k-points): 79 s on 4 vCPUs (Intel Xeon).", "r²SCAN single point (48 atoms, 80 k-points): 55 s on 16 vCPUs (AMD EPYC).", "Together these used 20 vCPU-minutes."]}}